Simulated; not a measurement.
{"formula": "Rh12Ir3Pt", "space_group": "P4/mmm", "property": "plasma frequency and Fermi velocity", "method": {"name": "r²SCAN", "program": "The DFT code and BoltzTraP2 26.3.1", "known_error": "In our tests on 28 metals, its plasma frequencies missed the measured ones by 13% in the median and were mostly too high, most of all in the magnets Fe and FeSn, at 1.7 and 2.6 times the measured."}, "notes": ["BoltzTraP2 interpolated the bands from 11025 irreducible k-points. The sums over the Fermi surface are at 300 K, without spin–orbit coupling. The plasma frequency is Drude's, unscreened. All electrons are taken to have one mean free path λ, which isn't calculated. Correlations that make electrons heavier are left out."], "structure": {"cell": {"a": 3.815, "c": 15.278}, "sites": [["Rh", "1a", 0, 0, 0], ["Rh", "1b", 0, 0, 0.5], ["Rh", "2g", 0, 0, 0.2485], ["Rh", "4i", 0, 0.5, 0.1245], ["Rh", "4i", 0, 0.5, 0.3722], ["Ir", "1c", 0.5, 0.5, 0], ["Ir", "2h", 0.5, 0.5, 0.2503], ["Pt", "1d", 0.5, 0.5, 0.5]], "relaxed_in": "r²SCAN", "starting_structure": "a calculated one from the Alexandria database"}, "values": {"plasma_frequency_eV": 7.41, "rms_fermi_velocity_1e5_m_per_s": 5.01, "resistivity_times_mean_free_path_1e-16_ohm_m2": 4.79, "lowest_plasma_frequency_eV": 6.85, "highest_plasma_frequency_eV": 7.68, "resistivity_times_mean_free_path_along_best_axis_1e-16_ohm_m2": 4.49, "resistivity_times_mean_free_path_along_worst_axis_1e-16_ohm_m2": 5.52}, "ground_state": {"method": "r²SCAN", "program": "dft", "energy_above_hull_meV_per_atom": 6, "magnetic_order": "none"}, "notes_on_the_results": {"notes": ["The plasma frequency is 7.68 eV in the ab plane and 6.85 along c, with a root mean square of 7.41. On their own k-mesh, these sums have 1.16 states per eV and atom at the Fermi level.", "The resistivity times λ is 4.49 × 10⁻¹⁶ Ω m² in the ab plane and 5.52 along c, with a harmonic mean of 4.79."]}, "run_times": {"this_property": ["r²SCAN single point with band energies, 42 runs (16 atoms, 200 k-points): from 13 s (bands at 45 k-points) to 1.9 min (bands at 552 k-points) on 16 vCPUs, summing to 47 min.", "BoltzTraP2, band interpolation and Boltzmann transport, 5 runs (16 atoms, 23 bands): from 6 s (45 irreducible k-points) to 22 s (1,539 irreducible k-points) on 4 vCPUs (Intel Xeon), summing to 52 s.", "BoltzTraP2, band interpolation and Boltzmann transport, 2 runs (16 atoms, 23 bands): 97 s (4,075 irreducible k-points) and 15 min (11,025 irreducible k-points) on 32 vCPUs (AMD EPYC).", "Together these used 21 vCPU-hours."]}}